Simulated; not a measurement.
{"formula": "Sc4Pt5Cu", "space_group": "P4/mmm", "property": "electric field gradients and quadrupole couplings", "method": {"name": "r²SCAN", "program": "dft", "known_error": "These runs use's own PAW data, which differ from the ground state's."}, "notes": ["The gradients are for atoms at rest. Vzz is the tensor's principal value of largest size. A coupling is the size of eQVzz/h, for the isotope's tabulated quadrupole moment Q (Stone, IAEA, INDC(NDS)-0833, 2021). A site's number counts its element's sites in the structure's order.", "Spin–orbit coupling is left out, which can move the gradients at and beside Pt. In our tests it moved some heavy elements' by next to nothing, and Bi's in Bi₂Se₃ by over half."], "caution": "Some of these results are doubtful; see the notes after them.", "values": {"sites": {"Sc1": {"Vzz_1e21_V_per_m2": 1.82, "asymmetry": 0.0, "isotope": "45Sc", "quadrupole_coupling_size_MHz": 9.68, "highest_NQR_line_MHz": 2.08}, "Sc2": {"Vzz_1e21_V_per_m2": 1.8, "asymmetry": 0.0, "isotope": "45Sc", "quadrupole_coupling_size_MHz": 9.58, "highest_NQR_line_MHz": 2.05}, "Pt1": {"Vzz_1e21_V_per_m2": -10.0, "asymmetry": 0.0, "Vzz_axis": "along c (towards a neighbouring Pt)"}, "Pt2": {"Vzz_1e21_V_per_m2": -12.2, "asymmetry": 0.0, "Vzz_axis": "along c (towards a neighbouring Pt)"}, "Pt3": {"Vzz_1e21_V_per_m2": -15.4, "asymmetry": 0.0, "Vzz_axis": "along c (towards a neighbouring Pt)"}, "Cu": {"Vzz_1e21_V_per_m2": 5.35, "asymmetry": 0.0, "isotope": "63Cu", "quadrupole_coupling_size_MHz": 28.4, "highest_NQR_line_MHz": 14.2}}}, "structure": {"cell": {"a": 3.368, "c": 14.766}, "sites": [["Sc", "2g", 0, 0, 0.1055], ["Sc", "2g", 0, 0, 0.3177], ["Pt", "1c", 0.5, 0.5, 0], ["Pt", "2h", 0.5, 0.5, 0.2065], ["Pt", "2h", 0.5, 0.5, 0.409], ["Cu", "1b", 0, 0, 0.5]], "relaxed_in": "r²SCAN", "starting_structure": "a calculated one from the Alexandria database"}, "ground_state": {"method": "r²SCAN", "program": "dft", "energy_above_hull_meV_per_atom": 29, "magnetic_order": "none"}, "notes_on_the_results": {"notes": ["By Löwdin's projections in the DFT code, Pt1's d orbitals hold 9.03 electrons, and dxy + dx²−y² − (dxz + dyz)/2 − dz² is +0.07, with z along the axis of Vzz; Pt2's d orbitals hold 9.03 electrons, and dxy + dx²−y² − (dxz + dyz)/2 − dz² is +0.08, with z along the axis of Vzz; Pt3's d orbitals hold 9.08 electrons, and dxy + dx²−y² − (dxz + dyz)/2 − dz² is +0.09, with z along the axis of Vzz. These counts move charge from anions to cations, so they compare only between sites with like neighbours, and to about 0.03 electron. A positive imbalance makes Vzz more positive, but uneven p orbitals, which aren't counted, often outweigh it.", "The gradient at Pt1, Pt2 and Pt3 is what is left of large parts that cancel.", "At Sc1, Sc2 and Cu, a coarser mesh of k-points may change the gradient by up to a quarter, or by 0.04 × 10²¹ V/m² where it is small.", "We haven't compared a gradient at Pt1, Pt2 and Pt3 with measurement, so the known error doesn't cover it."]}, "run_times": {"this_property": ["r²SCAN single point with electric field gradients (10 atoms, 2,312 k-points): 57 s on 4 vCPUs (Intel Xeon).", "r²SCAN single point with electric field gradients on a coarser k-mesh as a check (10 atoms, 1,176 k-points): 45 s on 4 vCPUs (Intel Xeon).", "r²SCAN single point (10 atoms, 512 k-points): 32 s on 4 vCPUs (AMD EPYC).", "Together these used 8.9 vCPU-minutes."]}}